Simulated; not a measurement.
{"formula": "K2UBr4F2", "space_group": "C2/m", "property": "magnetic ordering temperature, exchange couplings and magnons", "method": {"name": "r²SCAN+U (U = 1 eV on uranium) fit to collinear orders' energies, with a classical Monte Carlo", "program": "The DFT code and UppASD 6.0.2", "known_error": "Our tests had too few crystals with such spins to give its error."}, "notes": ["These values belong to the calculated collinear order, which may well not be the real one, and another order would have others.", "The couplings are from the energies of collinear orders, with the relaxed crystal held. 14 runs were made, in cells of up to 36 atoms. The k-meshes have 9 to 24 points.", "The remaining notes are on the crystal's structure and ground state.", "The ground state's moments on uranium are the spins alone, without the orbital moments that spin–orbit coupling brings. The real moments on uranium, and their order, may be quite different, or they may vanish.", "In our tests on UO₂, CeO₂ and CeF₃, the gap in r²SCAN+U was about 1 to 3 eV too narrow (against the measured gaps in Chen and Kaltsoyannis, J. Phys. Chem. C 126, 11426, 2022; Lukens et al., Chemical Science, 2023; and Itoh et al., Journal of Luminescence, 2009).", "With spin–orbit coupling a gap in r²SCAN+U is usually too narrow, so it needn't be nearer the real one than the gap without.", "r²SCAN+U can choose the wrong magnetic order, or give one to a crystal that really has none."], "caution": "Some of these results are doubtful; see the notes after them.", "values": {"curie_temperature_K": null}, "structure": {"cell": {"a": 11.964, "b": 7.999, "c": 5.643, "beta": 99.57}, "sites": [["K", "4i", 0.3258, 0, 0.678], ["U", "2a", 0, 0, 0], ["Br", "8j", 0.1111, 0.2606, 0.7855], ["F", "4i", 0.1362, 0, 0.2811]], "relaxed_in": "r²SCAN+U (U = 1 eV on uranium)", "starting_structure": "a calculated one from the Alexandria database"}, "ground_state": {"method": "r²SCAN+U", "program": "dft", "energy_above_hull_meV_per_atom": 45, "magnetic_order": "ferromagnetic", "kind_of_order_is_decided_in_this_method": false}, "notes_on_the_results": {"notes": ["Because of the f moments of U, none of the figures below is given as a value.", "They are fitted to E = −Σ J e·e over pairs of unit vectors, so a positive J favours parallel spins. There are 4 couplings, out to 8.5 Å, which take in those of longer bonds. The fit misses the energies by 0.00 meV per spin, where those energies span 0.02 meV per spin. The spins are U 2.0 μB, by the orders' net moments. Spin–orbit coupling is left out, and the functional describes the f moments of U badly, so what follows may be far from the truth.", "No coupling reaches 0.01 meV, so its spins are as good as free, and there are no values.", "The remaining notes are on the crystal's structure and ground state.", "The magnetic order is undecided, since the lowest states are too close to rank with confidence.", "The gap depends on the order: in r²SCAN+U and on the same k-points, another state, with opposed spins and no net moment, has a gap that is 0.06 eV wider."]}, "run_times": {"this_property": ["r²SCAN+U single point, 8 runs (spin-polarised): from 26 s (18 atoms, 18 k-points) to 74 s (36 atoms, 12 k-points) on 16 vCPUs (Intel Xeon), summing to 5.6 min.", "r²SCAN+U single point, 6 runs (18 atoms, spin-polarised): from 42 s to 94 s (both of those: 24 k-points) on 4 vCPUs (Intel Xeon), summing to 6.9 min.", "Together these used 1.9 vCPU-hours."]}}